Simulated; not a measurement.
{"material": "amorphous Sb₃₇Ge₃₂S₃₁", "family": "selector and phase-change alloys", "design": {"base": "Ge", "second": "S", "second_percent": 31, "third": "Sb", "third_percent": 37, "fourth": null, "fourth_percent": 0}, "nominal_atomic_percent": {"Ge": 32.0, "S": 31.0, "Sb": 37.0}, "method": "One cell of this glass, which learned potentials quenched from the melt and DFT then relaxed. One cell's values scatter about the glass's. The melts were cooled under a load, which was chosen to bring six trial glasses near their measured densities. So fast a quench leaves more disorder than a real glass has, and the composition may really crystallise or unmix. VASP then calculated the cells in r²SCAN+rVV10 at one k-point, without spin. A cell counts as relaxed if no force is over 0.15 eV/Å. A learned potential proposes how the ions follow a strain or a field, and directions in which it slides are pinned. That can leave one cell's modulus a fifth too high. The moduli are Voigt's averages, an upper bound. Neighbours are counted within 0.4 Å of the sum of their covalent radii but not across four-membered rings, and their means are over the atoms. The mean bond length averages each kind of bond's median. The formation energy is from the elements' crystals and molecules, whose runs had their own cutoff and k-meshes, with no correction. The electrons' responses are plain r²SCAN's. The spectrum is of independent electrons on a finer mesh, with the empty bands raised by HSE06's shift. Tauc's line is fitted where α is 100,000 to 400,000 per cm. The index is at 1550 nm, from that spectrum alone. The index leaves out the defects' absorption, below the Tauc gap or under 0.25 eV in r²SCAN. A nearly gapless cell's index can be a fifth from the others'.", "check_against_measurements": {"summary": "Against measurements on chalcogenide films and glasses, this method's mean error, and its root-mean-square error in a change, were: density 3% low and 4% (32 cases, and 1 with no value); Young's modulus 14% low and 20% (32 cases); index 7% high and 11% (18 cases); dielectric constant κ 4% high and 24% (8 cases, and 2 with no value); Tauc gap 22% low and 29% (27 cases). Over amorphous materials of all sorts, they were 1% high and 2% for 50 bond lengths, and 1% high and 13% for 53 coordination numbers. Between like materials the Tauc gap did no better than predicting no change. There were too few cases to judge dielectric constant κ. No formation energy or thermal conductivity was compared.", "properties": {"density": {"bar": "met", "least_change_taken_as_resolved": "10%"}, "Young's modulus": {"bar": "missed, with an error in a change of 20%, against a bar of 13% and 44% for predicting no change", "least_change_taken_as_resolved": "22%"}, "refractive index": {"bar": "missed, with an error in a change of 11%, against a bar of 3.5% and 22% for predicting no change", "least_change_taken_as_resolved": "13%"}, "mean bond length": {"bar": "missed, with an error in a change of 2.7% among films, against a bar of 2% and 22% for predicting no change", "least_change_taken_as_resolved": "4%"}, "mean coordination number": {"bar": "missed, with an error in a change of 13% (15% among films), against a bar of 10% and 69% for predicting no change", "least_change_taken_as_resolved": "17%"}}, "failed": {"Tauc gap, between like materials": "an error in a change of 29%, against a bar of 9% and 24% for predicting no change"}}, "atoms_in_the_cell": {"Ge": 31, "S": 30, "Sb": 36}, "density_g_per_cm3": 4.852, "youngs_modulus_gpa": 36.904, "mean_coordination": 3.031, "mean_bond_length_angstrom": 2.562, "formation_energy_ev_per_atom": -0.042, "bulk_modulus_gpa": 24.661, "shear_modulus_gpa": 14.754, "failures": [], "structure_from_the_learned_potential": {"cubic_cell_side_angstrom": 13.718, "positions_angstrom": {"Ge": [[5.062, 2.524, 2.37], [11.489, 2.893, 1.411], [11.695, 9.158, 4.683], [3.656, 0.016, 11.968], [12.606, 10.007, 12.714], [12.503, 2.597, 3.719], [13.435, 11.992, 3.371], [9.484, 9.597, 10.943], [4.324, 5.456, 0.599], [1.247, 2.177, 11.096], [10.478, 1.065, 13.686], [4.383, 8.112, 12.451], [10.654, 6.744, 1.832], [9.651, 11.974, 11.525], [4.461, 1.45, 0.195], [3.069, 3.148, 4.123], [8.258, 2.381, 10.939], [5.554, 4.423, 9.429], [4.097, 12.603, 7.37], [1.314, 1.042, 1.851], [5.955, 10.282, 5.421], [8.443, 12.115, 13.686], [3.975, 8.887, 5.154], [8.274, 4.576, 0.337], [2.775, 6.354, 8.403], [1.849, 10.086, 5.563], [1.36, 3.381, 0.897], [6.271, 0.002, 4.729], [9.768, 11.176, 7.983], [7.991, 8.904, 5.305], [5.028, 11.812, 12.679]], "S": [[11.882, 10.65, 8.695], [1.91, 11.455, 3.778], [6.199, 4.427, 1.68], [8.593, 9.417, 8.86], [3.512, 5.105, 10.119], [5.728, 6.348, 12.715], [12.91, 6.284, 1.56], [8.202, 8.405, 12.445], [5.92, 11.303, 7.407], [13.389, 13.289, 1.515], [3.198, 3.382, 13.257], [8.452, 2.351, 13.325], [6.113, 11.155, 10.828], [6.071, 3.089, 11.193], [1.456, 0.114, 12.235], [4.163, 0.163, 5.476], [10.626, 7.234, 4.235], [3.288, 0.035, 1.726], [2.051, 1.45, 8.987], [6.419, 11.733, 3.726], [11.013, 1.042, 4.417], [9.85, 4.348, 2.146], [2.024, 4.613, 2.673], [6.873, 1.53, 3.234], [2.171, 11.41, 7.379], [0.856, 1.566, 4.053], [6.508, 13.279, 13.568], [9.643, 13.218, 1.471], [7.921, 0.317, 6.214], [11.299, 9.697, 0.852]], "Sb": [[1.915, 7.131, 12.598], [4.345, 0.74, 9.379], [13.301, 4.566, 9.456], [9.881, 11.076, 5.247], [5.089, 2.954, 7.299], [1.997, 4.658, 6.465], [12.129, 12.584, 12.138], [7.642, 9.638, 0.827], [13.565, 2.9, 7.182], [8.7, 13.259, 9.408], [9.402, 4.965, 10.227], [13.048, 12.712, 9.404], [4.908, 7.27, 7.065], [4.61, 7.398, 3.019], [7.124, 6.578, 9.474], [1.454, 9.855, 13.369], [4.723, 9.848, 0.758], [1.085, 7.918, 9.876], [13.501, 8.527, 6.583], [5.095, 5.168, 5.075], [7.957, 4.72, 4.933], [10.315, 6.253, 12.603], [12.26, 13.023, 5.578], [4.608, 9.341, 10.108], [0.422, 6.346, 4.77], [12.091, 2.387, 10.889], [12.827, 4.563, 13.499], [11.206, 6.31, 8.349], [7.899, 2.62, 7.127], [11.714, 8.161, 10.897], [7.474, 7.46, 3.137], [13.157, 9.533, 2.456], [11.09, 0.976, 8.592], [11.937, 4.591, 5.499], [2.029, 10.619, 10.584], [8.508, 6.733, 6.895]]}}, "structure_relaxed_by_dft": {"cubic_cell_side_angstrom": 13.75, "positions_angstrom": {"Ge": [[4.959, 2.405, 2.337], [11.515, 2.825, 1.455], [11.731, 9.169, 4.713], [3.637, 13.679, 11.93], [12.698, 10.189, 12.761], [12.662, 2.576, 3.729], [13.563, 11.935, 3.306], [9.615, 9.719, 10.9], [4.292, 5.477, 0.573], [1.215, 2.17, 10.963], [10.441, 1.018, 0.034], [4.408, 8.111, 12.484], [10.565, 6.681, 2.088], [9.646, 12.1, 11.563], [4.42, 1.415, 0.074], [2.949, 3.124, 4.052], [8.334, 2.529, 10.979], [5.509, 4.408, 9.46], [4.192, 12.607, 7.327], [1.271, 0.94, 1.667], [6.118, 10.229, 5.445], [8.439, 12.165, 13.744], [4.057, 8.947, 5.181], [8.147, 4.574, 0.467], [2.732, 6.385, 8.47], [1.951, 10.144, 5.489], [1.32, 3.284, 0.763], [6.364, 13.692, 4.684], [9.788, 11.223, 7.982], [8.206, 8.868, 5.412], [5.119, 11.858, 12.727]], "S": [[11.865, 10.642, 8.742], [2.023, 11.449, 3.66], [6.058, 4.388, 1.842], [8.652, 9.419, 8.863], [3.502, 5.147, 10.201], [5.791, 6.36, 12.778], [12.818, 6.216, 1.643], [8.225, 8.495, 12.42], [6.021, 11.34, 7.414], [13.353, 13.217, 1.435], [3.151, 3.367, 13.179], [8.493, 2.412, 13.36], [6.179, 11.108, 10.89], [6.109, 3.15, 11.237], [1.431, 0.123, 12.187], [4.251, 0.116, 5.424], [10.755, 7.143, 4.478], [3.243, 13.711, 1.555], [2.014, 1.326, 8.895], [6.551, 11.689, 3.703], [11.216, 1.007, 4.535], [9.854, 4.31, 2.171], [1.889, 4.538, 2.541], [6.841, 1.53, 3.211], [2.229, 11.496, 7.316], [1.013, 1.483, 3.916], [6.561, 13.431, 13.485], [9.581, 13.246, 1.567], [8.022, 0.337, 6.137], [11.311, 9.859, 0.811]], "Sb": [[1.875, 7.238, 12.714], [4.329, 0.648, 9.383], [13.153, 4.635, 9.507], [9.995, 11.199, 5.25], [4.993, 2.95, 7.278], [2.049, 4.615, 6.532], [12.159, 12.717, 12.032], [7.755, 9.685, 0.912], [13.581, 2.936, 7.281], [8.675, 13.323, 9.395], [9.301, 5.255, 10.452], [13.044, 12.779, 9.27], [4.86, 7.359, 7.146], [4.639, 7.374, 3.135], [6.99, 6.63, 9.408], [1.548, 10.025, 13.43], [4.82, 9.876, 0.738], [1.071, 7.969, 9.972], [13.674, 8.632, 6.525], [5.06, 5.147, 5.257], [7.892, 4.6, 4.918], [9.996, 6.693, 12.866], [12.494, 12.941, 5.562], [4.616, 9.372, 10.129], [0.522, 6.36, 4.797], [12.086, 2.345, 10.907], [12.814, 4.525, 13.596], [11.115, 6.51, 8.542], [7.84, 2.652, 7.098], [11.798, 8.188, 11.136], [7.458, 7.469, 3.243], [13.128, 9.47, 2.425], [11.051, 1.019, 8.581], [12.082, 4.557, 5.468], [2.039, 10.668, 10.566], [8.543, 6.515, 6.93]]}}, "run_times": ["melt and quench on a learned NEP in LAMMPS, and an anneal on PET-MAD-S 1.6, 6 runs (97 to 103 atoms): 974 to 1,305 s each on 4 vCPUs (AMD EPYC).", "r²SCAN+rVV10 relaxation in VASP, 6 runs (97 to 103 atoms): 326 to 1,597 s each on 16 vCPUs (AMD EPYC, Intel Xeon).", "r²SCAN response to a field in VASP, 2 runs (97 to 103 atoms): 1,944 to 3,195 s each on 16 vCPUs (AMD EPYC, Intel Xeon).", "r²SCAN+rVV10 force constants in VASP, 2 runs (97 to 103 atoms): 548 to 876 s each on 16 vCPUs (AMD EPYC, Intel Xeon).", "r²SCAN+rVV10 elastic constants in VASP, 6 runs (97 to 103 atoms): 814 to 1,467 s each on 16 vCPUs (AMD EPYC, Intel Xeon).", "HSE06 levels in VASP, 4 runs (97 to 103 atoms): 157 to 383 s each on 16 vCPUs (AMD EPYC, Intel Xeon).", "r²SCAN optical spectrum in VASP, 4 runs (97 to 103 atoms): 393 to 588 s each on 16 vCPUs (AMD EPYC, Intel Xeon).", "r²SCAN response to a field in VASP, with no result, 2 runs: 65 to 9,250 s each on 16 vCPUs (AMD EPYC, Intel Xeon)."]}